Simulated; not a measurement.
{"subject": "Diffusion of one Co adatom on Ru(0001) with Pt in a quarter of its top layer", "series": ["Adatoms on Ru(0001) with Pt in a quarter of its top layer, in which the adatom changes", "Co adatoms on Ru(0001), with a solute in a quarter of its top layer, in which the solute changes"], "substrate": "The cell has Pt₄Ru₆₀ and one adatom, in 10.79 × 10.79 Å at 60°, and is 21.9 Å high. It was cut from the hcp crystal (a = 2.697 Å in r²SCAN+rVV10, and r²SCAN+rVV10's c/a of 1.577), with close-packed rows along x, and its lowest 32 atoms are held. The added element's arrangement is a chosen model, p(2×2), and wasn't compared with others, such as mixed, clustered or misfitted ones. The clean slab was relaxed in each semilocal method, also from one random shake, which found nothing lower by over 0.02 eV. No other reconstruction was tried, whatever the real face does.", "method": {"r²SCAN+rVV10": "Plane-wave PAW in the DFT code, with a cutoff of 570 eV (the middle of a smooth one), 3 × 3 k-points centred on Γ, Gaussian smearing of 0.15 eV extrapolated to zero, and a dipole correction. Spin is collinear, with a free moment. Each site and saddle is converged to 0.03 eV/Å on DFT's own forces, and each saddle's DFT curvature along its path is negative or nearly zero, unless a doubt says otherwise. Forces had an SCF tolerance of 1e-6 eV an atom, which is looser than the default. Each energy had the default, and the program's search for lower electronic states.", "PBEsol": "Converged in the same way at its own lattice constant (-0.2%), with a cutoff of 420 eV. Its points began at r²SCAN+rVV10's, and it had no search of its own for other sites or paths.", "RPBE": "Converged in the same way at its own lattice constant (+1.4%), with a cutoff of 420 eV. Its points began at r²SCAN+rVV10's, and it had no search of its own for other sites or paths.", "search": "The learned potential PET-OMat-S v1.0.0, corrected to this case's 13 r²SCAN+rVV10 points, proposed the structures. From 9 unlike places it found 4 sites and traced 2 paths between sites, and 6 exchanges with one surface atom, of which DFT followed the lowest if it came within about 0.6 eV of the hops. Every energy here is DFT's, but which sites a saddle joins, and the stability of each point in other directions, rest on that corrected potential. An exchange that DFT didn't follow can still end far below the adatom's lowest site.", "left_out": "The energies have no zero-point or thermal part, and no spin–orbit coupling. The cell is neutral, and the surface has no defects but those named."}, "known_errors": ["No measurement on a strained, capped, alloyed or partly covered metal was compared. Against 87 measured barriers on flat faces, mostly of metals, r²SCAN+rVV10's median error is 26% (0.08 eV), more often too high than too low, which misses our mark of 20%. Between cases that share an adatom or a substrate and differ by over 0.1 eV, it has the right order in 169 of 186 pairs, with a mean error of 47% of the mean difference. The measurements have errors too, and those of different laboratories sometimes differ severalfold. On the 67 that all three have, the median errors are 25% in r²SCAN+rVV10, 26% in PBEsol and 19% in RPBE.", "Against 26 measured adsorption energies of metal atoms, nearly all on metals, r²SCAN+rVV10's median error is 26% (0.53 eV; always guessing the measured median gives 15%), and it binds too strongly in 21. That misses our mark of 10%.", "A harder search from other starts, begun on another potential, was made for 24 random cases of this sort. It changed none of 31 barriers by over 0.03 eV, and 2 more had a value in only one of the searches. Rearranged structures are only met by chance, and it met one over 0.1 eV below the usual search's lowest in 1 of those cases. In one its lowest site was 1.6 eV (20%) higher.", "In 15 random cases on flat metals, two more layers with a finer k-mesh and more vacuum changed barriers by a mean of 0.01 eV (2% of their mean size) and at most 0.03 eV, and adsorption energies by a mean of 0.04 eV (1% or less of their mean size) and at most 0.14 eV. In 1 case the larger cell gave no barrier. In one more the two cells' lowest sites were unlike structures, 2.8 eV apart.", "In 11 random cases on flat metals, a wider cell changed barriers by a mean of 0.01 eV (3% of their mean size) and at most 0.07 eV, and adsorption energies by a mean of 0.04 eV (1% of their mean size) and at most 0.11 eV. In one more the two cells' lowest sites were unlike structures, 1.1 eV apart."], "meanings": "An adsorption energy is from the clean slab and the free atom, and is negative where the atom binds. A barrier for hopping is the highest saddle on the lowest route that was found from the adatom's lowest site to a copy of it, less that site's energy. A structure counts as rearranged, and not as a site, if an atom of the slab has left its place, or if the adatom lies over 2 Å below where it would touch the slab from above (by covalent radii).", "energies_eV": {"barrier for hopping, in the easiest direction": {"r²SCAN+rVV10": 0.301, "PBEsol": 0.634, "RPBE": 0.484}, "adsorption energy": {"r²SCAN+rVV10": -3.934, "PBEsol": -4.753, "RPBE": -3.462}}, "agreement_between_methods": ["The barrier for hopping spans 0.333 eV among these 3 methods, or 70% of their mean size.", "The adsorption energy spans 1.291 eV among these 3 methods, or 32% of their mean size.", "They agree on the sign of each energy that more than one of them gives."], "rates_per_second": {"about": "At 25, 100, 250 and 400 °C, for crossing one copy of that saddle from the site that its barrier counts from, by transition-state theory with no tunnelling or recrossing. Every method takes r²SCAN+rVV10's prefactors, which treat the adatom alone, on a held slab, as a quantum harmonic oscillator. The prefactors haven't been checked against measurements, and an error of 0.1 eV in a barrier changes a rate 49-fold at 25 °C and 5.6-fold at 400 °C.", "hopping, in the easiest direction": {"prefactor": "2.5e12, 2.5e12, 2.5e12, 2.5e12 (from vibrations of 3.2, 3.2 and 5.7 THz at the site, and 3.8 and 6.3 THz across the saddle)", "r²SCAN+rVV10": "2.0e7, 2.1e8, 3.1e9, 1.4e10", "PBEsol": "4.7e1, 6.7e3, 1.9e6, 4.4e7", "RPBE": "1.6e4, 7.1e5, 5.4e7, 5.9e8", "fastest_over_slowest": "4.3e5, 3.1e4, 1.6e3, 3.1e2"}}, "routes_in_r²SCAN+rVV10": {"barrier for hopping, in the easiest direction": "Routes of this height span the whole plane. On the corrected potential one of them has 4 moves, of 1.3, 1.8, 1.8 and 1.3 Å, and advances by (2.7, 4.7) Å."}, "sites_and_saddles_in_r²SCAN+rVV10": {"lowest site": {"place": "an hcp hollow (above an atom of the second layer)", "nearest_neighbours_A": "3 Ru at 2.42", "height_over_the_clean_slab's_outermost_atom_A": 1.66, "most_displaced_atom_of_the_slab": "Ru, by 0.10 Å", "adatom's_Bader_charge_e": 0.27, "adatom's_Hirshfeld_moment_muB": 2.18, "cell's_moment_muB": 2.64, "change_in_the_work_function_eV": -0.45, "atoms_around_the_adatom_A": "Co 0.00 0.00 0.00; Ru 1.44 -0.83 -1.76; Ru 0.00 1.66 -1.76; Ru -1.44 -0.83 -1.76; Pt 2.70 1.56 -1.65; Pt 0.00 -3.12 -1.65; Pt -2.70 1.56 -1.65; Ru 0.00 0.00 -3.85"}, "saddle of the hop": {"energy_over_the_lowest_site_eV": 0.301, "place": "a bridge", "nearest_neighbours_A": "1 Ru at 2.36, 1 Pt at 2.44", "height_over_the_clean_slab's_outermost_atom_A": 1.88, "most_displaced_atom_of_the_slab": "Pt, by 0.07 Å", "adatom's_Bader_charge_e": 0.36, "adatom's_Hirshfeld_moment_muB": 2.27, "cell's_moment_muB": 2.44, "change_in_the_work_function_eV": -0.54, "adatom's_rough_share_of_the_motion_along_the_path": 0.98, "atoms_around_the_adatom_A": "Co 0.00 0.00 0.00; Ru -0.60 1.06 -2.02; Pt 0.80 -1.35 -1.86; Ru -1.92 -1.29 -1.98; Ru 2.10 1.02 -1.97; Ru -3.28 1.03 -2.00; Ru 0.76 3.37 -1.99; Ru -0.58 -0.53 -4.09"}}, "clean_surface": {"work_function_eV": {"r²SCAN+rVV10": 5.23, "PBEsol": 5.27, "RPBE": 4.94}, "top_layer's_d_band_centre_from_the_Fermi_level_eV": {"r²SCAN+rVV10": {"Pt": -3.02, "Ru": -1.58}}}, "free_atom": {"moment_muB": {"r²SCAN+rVV10": 3.0, "PBEsol": 3.0, "RPBE": 3.0}}, "run_times": ["r²SCAN+rVV10 relaxation of a bulk metal in the DFT code (2 atoms): 12 s on 8 vCPUs (AMD EPYC).", "r²SCAN+rVV10 relaxation of a clean slab (64 atoms): 907 s on 16 vCPUs (AMD EPYC).", "search for sites and paths on the learned potential PET-OMat-S v1.0.0 (65 atoms): 106 s on 8 vCPUs (AMD EPYC).", "r²SCAN+rVV10 single points that steer the search in the DFT code, 3 runs (65 atoms): 21 to 29 s each on one H100.", "search for sites and paths on the learned potential PET-OMat-S v1.0.0, corrected to the DFT points so far, 2 runs (65 atoms): 82 to 129 s each on 8 vCPUs (AMD EPYC).", "r²SCAN+rVV10 points that settle a minimum, and its search for lower states, in the DFT code (65 atoms): 46 s on one H100.", "r²SCAN+rVV10 points that settle a saddle, and its search for lower states, in the DFT code, 2 runs (65 atoms): 82 to 90 s each on one H100.", "r²SCAN+rVV10 single point of a clean slab, with the search for lower states, in the DFT code (64 atoms): 1,371 s on 16 vCPUs (Intel Xeon).", "r²SCAN+rVV10 states of a free atom in the DFT code (1 atoms): 275 s on 8 vCPUs (AMD EPYC).", "r²SCAN+rVV10 single points for the adatom's vibrations in the DFT code, 2 runs (65 atoms): 48 to 67 s each on one H100.", "PBEsol relaxation of a bulk metal in the DFT code (2 atoms): 8 s on 8 vCPUs (AMD EPYC).", "PBEsol relaxation of a clean slab, 2 runs (64 atoms): 23 to 231 s each on 16 vCPUs (AMD EPYC, Intel Xeon).", "PBEsol single point of a clean slab, with the search for lower states, in the DFT code (64 atoms): 291 s on 16 vCPUs (Intel Xeon).", "PBEsol states of a free atom in the DFT code (1 atoms): 26 s on 8 vCPUs (AMD EPYC).", "PBEsol points that settle a minimum, and its search for lower states, in the DFT code (65 atoms): 29 s on one H100.", "PBEsol points that settle a saddle, and its search for lower states, in the DFT code, 2 runs (65 atoms): 36 to 37 s each on one H100.", "RPBE relaxation of a bulk metal in the DFT code (2 atoms): 8 s on 8 vCPUs (AMD EPYC).", "RPBE relaxation of a clean slab, 2 runs (64 atoms): 26 to 183 s each on 16 vCPUs (AMD EPYC).", "RPBE single point of a clean slab, with the search for lower states, in the DFT code (64 atoms): 228 s on 16 vCPUs (Intel Xeon).", "RPBE states of a free atom in the DFT code (1 atoms): 30 s on 8 vCPUs (AMD EPYC).", "RPBE points that settle a minimum, and its search for lower states, in the DFT code (65 atoms): 28 s on one H100.", "RPBE points that settle a saddle, and its search for lower states, in the DFT code, 2 runs (65 atoms): 31 to 76 s each on one H100."]}